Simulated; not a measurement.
{"formula": "CuFeS2", "space_group": "I-42d", "property": "the gap in a hybrid made for molecules, with unscreened exchange at long range", "method": {"name": "a long-range corrected hybrid, starting from the crystal as relaxed in r²SCAN", "program": "dft", "settings": {"hybrid": "CAM-B3LYP"}, "run_in": "CAM-B3LYP", "as_run": ["The DFT code calculated the crystal as relaxed in r²SCAN, with no atom moved and in its magnetic order, in CAM-B3LYP, which has 19% exact exchange at short range and 65% at long range, with parameters fitted to molecules."], "in_general": "CAM-B3LYP (Yanai et al., 2004) and LC-ωPBE (Vydrov and Scuseria, 2006) lack a crystal's screening. Spin–orbit coupling and zero-point motion are left out. Allowing for those, in our tests CAM-B3LYP's gaps were 1 to 3 eV too wide in semiconductors and main-group oxides, and LC-ωPBE's 4 to 5, reaching 5 and 7 with partly filled d shells. CAM-B3LYP was within about 1 eV in alkali halides and alkaline-earth fluorides. The DFT code gives the levels and the moments. Our own scripts find the band edges, taking levels between the k-mesh's points from a like hybrid of shorter range."}, "notes": ["The DFT code calculated the crystal as relaxed in r²SCAN, with no atom moved and in its magnetic order, in CAM-B3LYP, which has 19% exact exchange at short range and 65% at long range, with parameters fitted to molecules."], "structure": {"cell": {"a": 5.262, "c": 10.398}, "sites": [["Cu", "4a", 0, 0, 0], ["Fe", "4b", 0, 0, 0.5], ["S", "8d", 0.2548, 0.25, 0.125]], "relaxed_in": "r²SCAN", "starting_structure": "a measured one from the Crystallography Open Database"}, "values": {"band_gap_by_CAM-B3LYP_in_eV": 4.26}, "notes_on_the_results": {"notes": ["Band gap (CAM-B3LYP): 4.26 eV, indirect, from the zone-boundary point k = (0.5, 0.5, 0) to the zone-boundary point k = (0.5, 0, 0.5). The least direct gap is 4.36 eV, at the zone-boundary point k = (0.5, 0.5, 0). r²SCAN's own gap is 0.48 eV, from the zone-boundary point k = (0.5, 0.5, 0) to the zone-boundary point k = (0, 0, 1), and its least direct gap is 0.71 eV. Here k is in the reciprocal axes of the conventional cell.", "Moments in CAM-B3LYP: Fe 3.69 (3.36 before) μB, with a net moment of 0.00 μB per formula unit."]}, "run_times": {"this_calculation": ["CAM-B3LYP single point (8 atoms, 75 k-points, spin-polarised): 83 s on 16 vCPUs (AMD EPYC).", "The DFT code, double-range-separated hybrid single point with band energies (8 atoms, 75 k-points, bands at 6 k-points, spin-polarised): 3.6 min on 16 vCPUs (Intel Xeon).", "Together these used 81 vCPU-minutes."]}}